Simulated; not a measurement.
{"formula": "La2ZrS5", "space_group": "Pnma", "property": "relaxed structure and ground state", "method": {"name": "BLYP", "program": "dft", "in_general": "The crystal is relaxed with density functional theory in a plane-wave PAW code, using BLYP, a GGA functional, with spin. DFT starts from a learned potential's guess (PET-MAD or PET-OMat) where that lies near the starting structure, and from the starting structure too where the guess goes far. A few collinear magnetic orders are tried wherever a moment survives, and the relaxation keeps the starting symmetry unless such an order lowers it. All this is at 0 K, for perfectly ordered crystals, without zero-point energy, spin–orbit coupling, a Hubbard U or long-range dispersion forces."}, "structure": {"cell": {"a": 12.032, "b": 8.257, "c": 7.641}, "sites": [["La", "8d", 0.1762, -0.0003, 0.0335], ["Zr", "4c", 0.0076, 0.25, 0.573], ["S", "4c", 0.0054, 0.25, 0.9403], ["S", "4c", 0.1834, 0.25, 0.3465], ["S", "4c", 0.2975, 0.25, 0.8244], ["S", "8d", 0.0847, 0.5313, 0.6625]], "relaxed_in": "BLYP", "starting_structure": "a measured one from the Crystallography Open Database", "before_relaxation": {"space_group": "Pnma", "cell": {"a": 11.478, "b": 8.201, "c": 7.38}, "sites": [["La", "8d", 0.1712, 0.0018, 0.0584], ["Zr", "4c", 0.01, 0.25, 0.5709], ["S", "4c", 0.0044, 0.25, 0.9423], ["S", "4c", 0.1931, 0.25, 0.3594], ["S", "4c", 0.2915, 0.25, 0.84], ["S", "8d", 0.0736, 0.5347, 0.6777]]}}, "values": {"volume_Å3_per_atom": 23.72, "density_g_per_cm3": 4.63, "formation_energy_eV_per_atom": -2.042, "band_gap_eV": 1.25, "least_direct_gap_eV": 1.25, "magnetic_order": "none"}, "measured": ["Measured at 100 K: a = 11.478 Å, b = 8.201 Å and c = 7.380 Å (Raw and Ibers, Acta Crystallographica E, 2011; COD 2232987). The relaxed volume is 9.3% larger. In the measured cell, the relaxed fractional coordinates put every atom within 0.20 Å of its measured place."], "notes_on_the_results": {"notes": ["Relaxed La₂ZrS₅: space group Pnma, 32 atoms in the primitive cell, 23.72 Å³ per atom, 4.63 g/cm³", "Neighbours: La has 8 S at 2.99 to 3.16 Å [1 more S at 3.91 Å]. Zr has 7 S at 2.59 to 2.81 Å. S1 has 1 Zr at 2.81 Å and 4 La (2 at 3.00 and 2 at 3.01 Å). S2 has 1 Zr at 2.73 Å and 4 La (2 at 3.02 and 2 at 3.16 Å). S3 has 1 Zr at 2.65 Å and 4 La (2 at 2.99 and 2 at 3.05 Å). S4 has 2 Zr at 2.59 and 2.78 Å and 2 La at 3.05 Å.", "Formation energy: −2.042 eV per atom, from double hcp La (space group P6_3/mmc), hcp Zr (space group P6_3/mmc) and orthorhombic S₈ (space group Fddd).", "Magnetism: no moments survive from a start with parallel spins.", "Band gap (BLYP): 1.25 eV, direct, at Γ."]}, "run_times": {"this_calculation": ["The learned potential PET-MAD, first guess at the structure, which DFT may not use (32 atoms): 15 s on 4 vCPUs (AMD EPYC).", "BLYP single point (32 atoms, 18 k-points, spin-polarised): 35 s on 4 vCPUs (Intel Xeon).", "BLYP single point (32 atoms, 75 k-points): 21 s on 16 vCPUs (Intel Xeon).", "BLYP relaxation (32 atoms, 18 k-points, 6 steps): 13 s on 16 vCPUs (AMD EPYC).", "BLYP single point with band energies (32 atoms, 18 k-points, bands at 44 k-points): 20 s on 16 vCPUs (AMD EPYC).", "BLYP single point with band energies (32 atoms, 18 k-points, bands at 4 k-points): 30 s on 4 vCPUs (AMD EPYC).", "Together these used 20 vCPU-minutes."]}}